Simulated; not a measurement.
{"material": "amorphous C₈₈H₁₂ at 2.746 g/cm³", "family": "covalent amorphous films", "design": {"base": "C", "second": "H", "second_percent": 12, "third": null, "third_percent": 0, "fourth": null, "fourth_percent": 0, "packing": 85}, "nominal_atomic_percent": {"C": 88.0, "H": 12.0}, "method": "One cell of this glass, which learned potentials quenched from the melt and DFT then relaxed. One cell's values scatter about the glass's. Springs hindered gas molecules from forming while it was hot, and where there is Si they also hinder any O from bonding to C or H. The density is an input. So fast a quench leaves far more dangling bonds than a real film has, and the composition may really crystallise or unmix. VASP then calculated the cells in r²SCAN+rVV10 at one k-point, without spin. A cell counts as relaxed if no force is over 0.15 eV/Å. A learned potential proposes how the ions follow a strain or a field, and directions in which it slides are pinned. That can leave one cell's modulus a fifth too high. The moduli are Voigt's averages, an upper bound. Neighbours are counted within 0.4 Å of the sum of their covalent radii but not across four-membered rings, and their means are over the atoms other than hydrogen. The mean bond length averages each kind of bond's median, and leaves out bonds to hydrogen. The formation energy is from the elements' crystals and molecules, whose runs had their own cutoff and k-meshes, with no correction. The electrons' responses are plain r²SCAN's. The spectrum is of independent electrons on a finer mesh, with the empty bands raised by HSE06's shift. The index is at 633 nm, from ε∞ in a finite field, with that spectrum's dispersion. A defect's absorption can pull a cell's index below √ε∞.", "check_against_measurements": {"summary": "Against measurements on deposited films, at their measured densities, this method's mean error, and its root-mean-square error in a change, were: Young's modulus 15% high and 31% (9 cases, and 4 with no value); index 31% high and 76% (10 cases, and 7 with no value); dielectric constant κ 4% low and 23% (13 cases, and 1 with no value). Over amorphous materials of all sorts, they were 1% high and 2% for 50 bond lengths, and 1% high and 13% for 53 coordination numbers. The index did no better than predicting no change. No formation energy or thermal conductivity was compared.", "properties": {"Young's modulus": {"bar": "missed, with an error in a change of 31%, against a bar of 22% and 143% for predicting no change", "least_change_taken_as_resolved": "37%"}, "dielectric constant κ": {"bar": "missed, with an error in a change of 23%, against a bar of 15% and 40% for predicting no change", "least_change_taken_as_resolved": "27%"}, "mean bond length": {"bar": "missed, with an error in a change of 2.7% among films, against a bar of 2% and 22% for predicting no change", "least_change_taken_as_resolved": "4%"}, "mean coordination number": {"bar": "missed, with an error in a change of 13% (15% among films), against a bar of 10% and 69% for predicting no change", "least_change_taken_as_resolved": "17%"}}, "failed": {"refractive index": "an error in a change of 76%, against a bar of 3.5% and 18% for predicting no change"}}, "atoms_in_the_cell": {"C": 94, "H": 12}, "density_g_per_cm3": 2.746, "youngs_modulus_gpa": 499.581, "mean_coordination": 3.489, "mean_bond_length_angstrom": 1.493, "formation_energy_ev_per_atom": 0.497, "pressure_gpa": 13.06, "bulk_modulus_gpa": 300.542, "shear_modulus_gpa": 204.251, "hse06_gap_between_levels_at_gamma_ev": 0.5, "failures": ["It gave no response to a field. Its gap in r²SCAN is under 0.25 eV, which is too narrow for a finite field."], "structure_from_the_learned_potential": {"cubic_cell_side_angstrom": 8.837, "positions_angstrom": {"C": [[8.635, 8.092, 5.483], [6.527, 2.417, 6.345], [3.879, 5.681, 8.308], [5.733, 1.008, 8.681], [8.609, 0.545, 6.213], [0.182, 1.636, 5.575], [1.147, 2.934, 1.292], [7.82, 5.763, 2.624], [4.667, 6.155, 0.679], [1.27, 8.61, 2.421], [4.416, 4.386, 6.344], [2.423, 5.827, 3.748], [5.973, 5.701, 1.036], [6.637, 6.472, 2.037], [0.397, 3.946, 2.069], [3.663, 3.997, 2.723], [0.246, 2.102, 0.587], [4.022, 1.107, 4.172], [0.337, 8.277, 1.407], [5.357, 1.787, 6.104], [8.395, 0.525, 7.691], [4.928, 5.646, 6.177], [6.166, 7.632, 2.583], [6.438, 8.008, 7.59], [4.856, 4.585, 3.112], [5.054, 8.176, 5.498], [5.395, 2.532, 0.094], [6.972, 4.984, 4.826], [2.49, 2.61, 1.158], [7.126, 3.192, 7.385], [4.117, 2.682, 8.149], [0.192, 4.62, 7.964], [7.349, 6.886, 7.365], [3.005, 8.068, 0.875], [4.905, 0.728, 1.176], [0.622, 5.328, 5.19], [6.78, 8.117, 3.819], [8.232, 5.282, 0.166], [8.237, 7.973, 3.952], [7.691, 7.047, 5.929], [3.652, 0.5, 0.254], [8.461, 3.64, 7.184], [0.522, 2.997, 6.145], [1.581, 4.991, 7.867], [4.935, 8.288, 2.123], [3.814, 4.157, 7.659], [3.613, 6.427, 4.038], [2.4, 4.053, 7.337], [1.228, 7.867, 4.818], [4.196, 1.707, 6.997], [4.98, 7.966, 7.102], [4.95, 2.221, 1.591], [7.283, 4.489, 3.411], [3.741, 7.781, 4.567], [2.599, 8.529, 2.271], [8.228, 2.188, 3.434], [0.55, 1.394, 8.317], [8.099, 5.858, 5.135], [0.924, 4.008, 5.116], [6.437, 3.546, 8.557], [1.906, 2.833, 6.816], [5.24, 0.805, 4.984], [6.066, 3.894, 2.898], [1.902, 1.63, 7.764], [8.66, 5.098, 1.571], [2.405, 6.03, 8.431], [6.778, 4.755, 0.335], [8.218, 6.749, 8.655], [3.813, 8.691, 3.237], [8.418, 3.544, 3.142], [6.923, 0.317, 8.116], [1.996, 7.181, 0.177], [6.016, 2.58, 2.546], [1.858, 1.995, 4.044], [6.279, 7.349, 5.068], [6.504, 0.688, 4.181], [0.474, 1.428, 4.134], [1.873, 3.493, 4.22], [0.61, 7.445, 0.37], [2.731, 1.123, 5.024], [0.616, 8.791, 3.701], [2.923, 1.833, 8.836], [3.648, 2.94, 1.875], [1.188, 6.381, 4.271], [2.529, 8.399, 5.292], [6.945, 1.73, 3.234], [2.527, 4.423, 3.461], [4.508, 6.513, 7.18], [8.545, 6.521, 3.742], [4.231, 7.324, 1.218], [4.514, 0.429, 7.838], [4.797, 5.726, 3.867], [2.798, 1.725, 6.403], [5.771, 5.936, 4.935]], "H": [[4.384, 3.667, 5.551], [0.039, 8.397, 7.883], [2.227, 1.787, 3.059], [7.177, 2.369, 5.495], [8.149, 8.558, 1.596], [7.202, 0.789, 5.005], [8.053, 2.109, 0.907], [7.491, 7.184, 0.493], [2.634, 8.219, 6.363], [6.818, 4.158, 5.487], [6.757, 5.974, 7.417], [4.153, 2.07, 3.712]]}}, "structure_relaxed_by_dft": {"cubic_cell_side_angstrom": 8.837, "positions_angstrom": {"C": [[8.638, 8.09, 5.481], [6.529, 2.418, 6.339], [3.868, 5.677, 8.303], [5.733, 1.004, 8.678], [8.626, 0.549, 6.221], [0.188, 1.638, 5.579], [1.141, 2.941, 1.272], [7.823, 5.763, 2.637], [4.648, 6.147, 0.686], [1.269, 8.623, 2.419], [4.397, 4.381, 6.335], [2.423, 5.847, 3.717], [5.972, 5.708, 1.016], [6.643, 6.489, 2.036], [0.418, 3.948, 2.073], [3.656, 4.013, 2.7], [0.234, 2.078, 0.598], [4.027, 1.118, 4.17], [0.328, 8.264, 1.414], [5.35, 1.799, 6.098], [8.405, 0.521, 7.691], [4.923, 5.648, 6.177], [6.182, 7.649, 2.573], [6.446, 8.006, 7.584], [4.869, 4.582, 3.108], [5.058, 8.171, 5.499], [5.392, 2.525, 0.089], [6.986, 4.978, 4.841], [2.484, 2.604, 1.153], [7.124, 3.2, 7.377], [4.112, 2.68, 8.155], [0.19, 4.611, 7.972], [7.351, 6.876, 7.37], [3.0, 8.065, 0.873], [4.904, 0.727, 1.181], [0.645, 5.356, 5.229], [6.79, 8.123, 3.816], [8.233, 5.263, 0.188], [8.245, 7.978, 3.968], [7.689, 7.051, 5.937], [3.65, 0.492, 0.256], [8.453, 3.651, 7.165], [0.513, 3.012, 6.131], [1.572, 4.998, 7.862], [4.929, 8.295, 2.126], [3.804, 4.148, 7.67], [3.62, 6.429, 4.03], [2.396, 4.053, 7.342], [1.244, 7.87, 4.824], [4.194, 1.71, 6.997], [4.998, 7.967, 7.096], [4.945, 2.225, 1.586], [7.301, 4.498, 3.426], [3.753, 7.784, 4.564], [2.597, 8.535, 2.269], [8.238, 2.199, 3.439], [0.536, 1.396, 8.316], [8.112, 5.859, 5.161], [0.917, 4.019, 5.097], [6.412, 3.557, 8.544], [1.892, 2.842, 6.81], [5.237, 0.813, 4.983], [6.07, 3.888, 2.908], [1.899, 1.644, 7.751], [8.678, 5.095, 1.582], [2.397, 6.03, 8.429], [6.747, 4.763, 0.324], [8.216, 6.732, 8.654], [3.823, 8.694, 3.237], [8.45, 3.556, 3.169], [6.928, 0.317, 8.104], [1.991, 7.192, 0.164], [6.02, 2.579, 2.532], [1.876, 1.997, 4.04], [6.288, 7.347, 5.071], [6.504, 0.695, 4.18], [0.486, 1.434, 4.144], [1.887, 3.509, 4.214], [0.606, 7.437, 0.368], [2.741, 1.123, 5.025], [0.628, 8.797, 3.709], [2.918, 1.825, 8.834], [3.645, 2.949, 1.863], [1.202, 6.404, 4.288], [2.545, 8.405, 5.298], [6.948, 1.748, 3.242], [2.509, 4.447, 3.408], [4.513, 6.514, 7.169], [8.559, 6.52, 3.755], [4.219, 7.309, 1.23], [4.522, 0.418, 7.832], [4.798, 5.7, 3.894], [2.785, 1.715, 6.411], [5.787, 5.93, 4.938]], "H": [[4.356, 3.664, 5.537], [0.052, 8.393, 7.918], [2.237, 1.785, 3.055], [7.182, 2.349, 5.498], [8.135, 8.526, 1.623], [7.193, 0.803, 4.999], [8.038, 2.074, 0.925], [7.491, 7.159, 0.495], [2.649, 8.224, 6.373], [6.827, 4.144, 5.494], [6.741, 5.973, 7.409], [4.16, 2.079, 3.703]]}}, "run_times": ["melt and quenches on learned NEPs in LAMMPS, and an anneal on PET-MAD-S 1.6, 6 runs (105 to 112 atoms): 5,535 to 7,261 s each on 4 vCPUs (AMD EPYC).", "r²SCAN+rVV10 relaxation in VASP, 5 runs (105 to 112 atoms): 192 to 833 s each on 16 vCPUs (AMD EPYC, Intel Xeon).", "r²SCAN response to a field in VASP (112 atoms): 1,825 s on 16 vCPUs (AMD EPYC).", "r²SCAN+rVV10 force constants in VASP (112 atoms): 776 s on 16 vCPUs (AMD EPYC).", "r²SCAN+rVV10 elastic constants in VASP, 5 runs (105 to 112 atoms): 635 to 820 s each on 16 vCPUs (AMD EPYC).", "HSE06 levels in VASP, 3 runs (106 to 112 atoms): 72 to 97 s each on 16 vCPUs (AMD EPYC).", "r²SCAN optical spectrum in VASP, 3 runs (106 to 112 atoms): 215 to 495 s each on 16 vCPUs (AMD EPYC).", "r²SCAN response to a field in VASP, with no result, 2 runs: 40 to 55 s each on 16 vCPUs (AMD EPYC, Intel Xeon)."]}